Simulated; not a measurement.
{"formula": "Ca2(Cl2)(SO4)2", "space_group": "C2/m", "property": "orbital make-up of the electronic states", "method": {"name": "r²SCAN, with Löwdin's projections of the states", "program": "our DFT code", "known_error": "In our tests on 61 crystals, our DFT code and VASP agreed within 0.05 eV on a centre and 1 point on a share nine times in ten, but another choice of orbitals often changes a share by 10 to 60% of itself, and typically moves a centre by 0.1 eV, or by 0.3 for an early metal's d and 0.7 for a metal's p."}, "notes": ["Our DFT code projects the states on free atoms' orbitals, made orthogonal by Löwdin's method, and our own script averages over energy, so counts and shares are approximate.", "A shell's centre is the mean energy of the middle 80% of its filled states, over all its element's atoms, and its marks are the means around their 10% and 90% points. Its count includes its share of the bonds, so a formally empty shell has one too.", "What a shell has below the lowest energy that is counted, as in the 2s bands of N, O and F, is left out, so its count can be short.", "Energies are from the valence-band top, and states are counted down to −12 eV. A shell may have gaps between its marks, so its centre is a mean and needn't be a level. Weight in a distant band can pull a mark far out, and the centre too.", "The shares of the highest filled and the lowest empty state are means over any states that are degenerate with them. Those within 0.3 eV can differ, since a flatter band nearby can outweigh that state.", "The rest of the states lies in shells that aren't named, such as most elements' outer s, or in no orbital, as between the atoms. Most metals' empty p shells aren't projected on, so their neighbours' counts and shares take in part of that weight.", "The empty d shell of Ca is projected on for the shares, and not for the counts.", "The d shell of Ca is wide enough to take in part of the neighbours' states, so its weight in the filled states can be too high.", "The remaining notes are on the crystal's structure and ground state.", "The gap in r²SCAN is typically 20 to 30% too narrow, by our tests."], "values": {"filled_shells": {"S 3p": {"electrons_per_atom": 1.2, "centre_eV": -6.05, "lower_mark_eV": -6.4, "upper_mark_eV": -3.9}, "Cl 3p": {"electrons_per_atom": 4.8, "centre_eV": -2.69, "lower_mark_eV": -5.6, "upper_mark_eV": -0.4}, "O 2p": {"electrons_per_atom": 5.0, "centre_eV": -2.71, "lower_mark_eV": -6.5, "upper_mark_eV": -0.3}}, "shares_within_0.3_eV_of_the_valence_band_top_percent": {"O 2p": 80, "Cl 3p": 19, "Ca 3d": 1, "the rest": 1}, "shares_within_0.3_eV_of_the_conduction_band_bottom_percent": {"Cl 3p": 85, "Ca 3d": 1, "O 2p": 1, "the rest": 12}, "shares_of_the_highest_filled_state_percent": {"O 2p": 65, "Cl 3p": 35, "the rest": 1}, "shares_of_the_lowest_empty_state_percent": {"Cl 3p": 83, "Ca 3d": 1, "the rest": 15}}, "structure": {"cell": {"a": 11.053, "b": 6.241, "c": 6.553, "beta": 100.75}, "sites": [["Ca", "4i", 0.2023, 0, 0.3158], ["S", "4i", 0.139, 0, 0.7539], ["Cl", "4i", 0.4836, 0, 0.8459], ["O", "4i", 0.0061, 0, 0.7442], ["O", "4i", 0.2052, 0, 0.969], ["O", "8j", 0.1762, 0.1894, 0.6393]], "relaxed_in": "r²SCAN", "starting_structure": "a calculated one from the Alexandria database"}, "ground_state": {"method": "r²SCAN", "program": "our DFT code", "energy_above_hull_meV_per_atom": 78, "magnetic_order": "none"}, "run_times": {"this_property": ["Our DFT code, r²SCAN single point with density of states, 2 runs (14 atoms, 100 k-points, 900-point k-mesh for the density of states): 13 to 25 s each on 16 vCPUs.", "Of these, the runs added for the analysis of the shells (methods run: r²SCAN) used 6.7 vCPU-minutes.", "Of these, the runs added for the analysis of the band edges (methods run: r²SCAN) used 3.5 vCPU-minutes.", "A calculation may also rest on runs that weren't added for it."]}}